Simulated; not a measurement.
{"formula": "MgTa2O6", "space_group": "Pbcn", "property": "point defect", "of": {"defect": "interstitial H"}, "method": {"name": "DD-RSH-CAM supercell at one k-point, with the atoms held where r²SCAN left them after a search in PBEsol, and corrected for its size", "program": "VASP 6.6.1, with our DFT code for the band gap and the permittivities, and pydefect 0.10.1 for the correction"}, "notes": ["Charges from +1 to −1 were calculated, in a supercell of 144 atoms whose images lie 11.4 Å apart. There, at one mean-value k-point, away from Γ, VASP relaxed eleven defect structures with PBEsol, and then, with r²SCAN, the best at each charge that the defect held. A relaxation stops, often at its first step in the second functional, once it is predicted to gain under 4 meV more in the first or 8 meV in the second, and that gain is counted. One that runs out of steps may have up to 50 meV left. The size correction (after Kumagai and Oba) uses a static permittivity of 12 to 24 by axis.", "Only its likeliest places were calculated, so a lower one may have been missed. Only the nearest neighbours are listed, so longer bonds may be left out.", "The remaining notes are on the crystal's structure and ground state.", "In a wide-gap oxide of Ti, V, Nb, Ta, Mo or W, the gap in r²SCAN is typically 0 to 15% below the measured edge of absorption, by our tests."], "values": {"host_band_gap_eV": 7.14, "stable_charges": [1, 0, -1], "transition_levels": [{"charges": "+1/0", "above_valence_band_eV": 5.67, "below_conduction_band_eV": 1.47}, {"charges": "0/-1", "above_valence_band_eV": 5.93, "below_conduction_band_eV": 1.21}]}, "structure": {"cell": {"a": 14.19, "b": 5.713, "c": 5.038}, "sites": [["Mg", "4c", 0, 0.1606, 0.25], ["Ta", "8d", 0.1598, 0.3215, 0.7424], ["O", "8d", 0.0793, 0.1155, 0.5902], ["O", "8d", 0.0962, 0.3952, 0.0712], ["O", "8d", 0.2442, 0.3745, 0.4176]], "relaxed_in": "r²SCAN", "starting_structure": "a guess, made by putting other elements into another crystal's structure, and relaxing or resizing it with learned potentials"}, "ground_state": {"method": "r²SCAN", "program": "our DFT code", "energy_above_hull_meV_per_atom": 0, "magnetic_order": "none"}, "notes_on_the_results": {"notes": ["VASP then ran DD-RSH-CAM on four of the defect's structures and on the perfect cell, with the atoms held. Those are the states that were stable in r²SCAN or might become so, and the hybrid hasn't tested any other charge. The valence-band top is the perfect cell's highest level, moved by r²SCAN's step from its k-point to the true top, and the gap of 7.1 eV is DD-RSH-CAM's by our DFT code. These values leave out spin–orbit coupling, which narrows the ground state's gap by 0.03 eV. DD-RSH-CAM's share of exact exchange falls from 100% at short range to 24% at long range, which is the inverse of the crystal's electronic permittivity, and is half way between at 0.3 Å. Where a band edge is made of d levels whose shell isn't full, DD-RSH-CAM's gap can be far too wide: by 1 to 3 eV in the monoxides from MnO to NiO (Liu et al., 2020, J. Phys.: Condens. Matter 32, 015502). In our tests it is 0.7 eV too wide in TiO₂, whose shell is empty, and in LiCoO₂, whose cobalt has no moment, it is 6.5 eV where HSE06 gives 4.2.", "As the Fermi level rises through the gap, the defect's charge goes from +1 to 0, then −1. (+1/0) lies 5.67 eV above the valence-band top and 1.47 eV below the conduction-band bottom. (0/−1) lies 5.93 eV above the valence-band top and 1.21 eV below the conduction-band bottom.", "Counting from the valence-band top, the study from r²SCAN's energies, in HSE06's gap of 5.8 eV, has (+1/0) at 4.59 eV; (0/−1) unsettled at 4.90 eV. That puts (+1/0) 1.17 eV below HSE06's conduction-band bottom. That study's energy at a charge of 0 isn't plain r²SCAN's, whose self-interaction tends to spread a carrier. The trapped electron's energy is taken from its orbital, as calculated in the same structure without that carrier.", "At a charge of +1, it has 1 O at 1.03 Å. At a charge of 0, with one unpaired electron and 83% of the atoms' spin on one Ta, it has 1 O at 1.00 Å. At a charge of −1, it has 1 Ta at 1.69 Å.", "With self-interaction taken out, the study in r²SCAN traps an electron 1.17 eV from the conduction-band bottom, at a charge of 0. Methods can differ by half an eV or more on such a carrier, even on one structure."], "on_the_method": {"known_error": "This sort of defect wasn't checked systematically, but donors' levels deeper than 0.1 eV were 0.4 eV from measured ones on average, and anion vacancies' 0.2 eV."}}, "run_times": {"this_property": ["Our DFT code, r²SCAN DFPT permittivity and Born charges with their ground state (36 atoms, 24 k-points, further k-points of its own for the field's response): 24 s on 16 vCPUs (AMD EPYC).", "Our DFT code, RPA@r²SCAN dielectric matrix at one q-point with its ground state (36 atoms, 2 k-points, 1,704 empty bands, 150 eV screening cutoff): 2.1 min on 16 vCPUs (Intel Xeon).", "Our DFT code, DD-RSH-CAM single point (36 atoms, 18 k-points): 5.5 min on 16 vCPUs (Intel Xeon).", "Our DFT code, DD-RSH-CAM's screened stand-in single point with band energies (36 atoms, 18 k-points, bands at 2 k-points): 3.7 min on 16 vCPUs (Intel Xeon).", "Our DFT code, r²SCAN single point (36 atoms, 24 k-points): 12 s on 4 vCPUs (Intel Xeon).", "Our DFT code, HSE06 single point with band energies (36 atoms, 18 k-points, bands at 2 k-points): 74 s on 16 vCPUs (AMD EPYC).", "Our DFT code, r²SCAN single point with band energies (36 atoms, 50 k-points, bands at 4 k-points): 5 s on 16 vCPUs (AMD EPYC).", "Our DFT code, r²SCAN DFPT Γ-point phonons, permittivity and Born charges with their ground state (36 atoms, 24 k-points, further k-points of its own for the field's response): 77 s on 16 vCPUs (AMD EPYC).", "pydefect, finite-size charge corrections, 19 runs: 1 to 3 s each on 4 vCPUs, summing to 39 s.", "Its runs, timed or not, include those on the perfect crystal, and the semilocal search for the defect's structures."]}}